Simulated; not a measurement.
{"formula": "CsLuP2Se7", "space_group": "C2", "property": "electric field gradients and quadrupole couplings", "method": {"name": "r²SCAN+rVV10", "program": "dft", "known_error": "In our tests on 74 crystals, 83 quadrupole couplings of various elements lay typically 10% from the measured ones, and within 25% four times in five, though small ones can be far off."}, "notes": ["The gradients are for atoms at rest. Vzz is the tensor's principal value of largest size. A coupling is the size of eQVzz/h, for the isotope's tabulated quadrupole moment Q (Stone, IAEA, INDC(NDS)-0833, 2021). A site's number counts its element's sites in the structure's order.", "Spin–orbit coupling is left out, which can move the gradients at and beside Lu. In our tests it moved some heavy elements' by next to nothing, and Bi's in Bi₂Se₃ by over half.", "The remaining notes are on the crystal's structure and ground state.", "The gap in r²SCAN+rVV10 is typically 20 to 30% too narrow, by our tests."], "caution": "Some of these results are doubtful; see the notes after them.", "structure": {"cell": {"a": 9.312, "b": 10.425, "c": 6.866, "beta": 99.34}, "sites": [["Cs", "2a", 0, 0, 0], ["Lu", "2b", 0, 0.6098, 0.5], ["P", "4c", 0.1936, 0.2554, 0.5938], ["Se", "2b", 0, 0.1181, 0.5], ["Se", "4c", 0.1253, 0.4173, 0.7579], ["Se", "4c", 0.1626, 0.6366, 0.1956], ["Se", "4c", 0.2088, 0.789, 0.6693]], "relaxed_in": "r²SCAN+rVV10", "starting_structure": "a calculated one from the Open Quantum Materials Database"}, "values": {"sites": {"Cs": {"Vzz_1e21_V_per_m2": 5.1, "asymmetry": 0.7, "Vzz_axis": "along b", "isotope": "133Cs", "quadrupole_coupling_size_MHz": 0.423, "highest_NQR_line_MHz": 0.086}, "Lu": {"Vzz_1e21_V_per_m2": 4.72, "asymmetry": 0.93, "isotope": "175Lu", "quadrupole_coupling_size_MHz": 398, "highest_NQR_line_MHz": 77.4}, "P": {"Vzz_1e21_V_per_m2": 2.59, "asymmetry": 0.12}, "Se1": {"Vzz_1e21_V_per_m2": -50.7, "asymmetry": 0.38}, "Se2": {"Vzz_1e21_V_per_m2": 48.0, "asymmetry": 0.07}, "Se3": {"Vzz_1e21_V_per_m2": 45.5, "asymmetry": 0.04}, "Se4": {"Vzz_1e21_V_per_m2": 47.1, "asymmetry": 0.13}}}, "ground_state": {"method": "r²SCAN+rVV10", "program": "dft", "energy_above_hull_meV_per_atom": 0, "magnetic_order": "none"}, "notes_on_the_results": {"notes": ["Where the asymmetry is near 1, Vzz's sign and axis say little."]}, "run_times": {"this_property": ["r²SCAN+rVV10 single point with electric field gradients (11 atoms, 120 k-points): 21 s on 16 vCPUs (Intel Xeon)."]}}